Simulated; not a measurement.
{"formula": "MgIrIn", "space_group": "P4_2/mmc", "property": "Mössbauer parameters", "of": {"nucleus": "193Ir"}, "method": {"name": "r²SCAN", "program": "dft", "known_error": "These runs use's own PAW data, which differ from the ground state's."}, "notes": ["Spin–orbit coupling is left out, which can move the gradients at and beside Ir and In. In our tests it moved some heavy elements' by next to nothing, and Bi's in Bi₂Se₃ by over half."], "caution": "The crystal's structure or ground state is in some doubt; see the notes after the results.", "structure": {"cell": {"a": 4.55, "c": 5.913}, "sites": [["Mg", "2c", 0, 0.5, 0], ["Ir", "2e", 0, 0, 0.25], ["In", "2d", 0, 0.5, 0.5]], "relaxed_in": "r²SCAN", "starting_structure": "a guess, made by putting other elements into another crystal's structure, and relaxing or resizing it with learned potentials"}, "values": {"sites": {"Ir": {"isomer_shift_mm_per_s": -0.47, "quadrupole_splitting_mm_per_s": -3.35, "Vzz_1e21_V_per_m2": -21.7, "asymmetry": 0, "Vzz_axis": "along c (towards a neighbouring Ir)"}}}, "ground_state": {"method": "r²SCAN", "program": "dft", "energy_above_hull_meV_per_atom": 0, "magnetic_order": "none"}, "notes_on_the_results": {"notes": ["The parameters are for atoms at rest. Velocities are for the γ ray of 73 keV. The splitting has the sign of eQVzz, for the ground level's tabulated quadrupole moment Q of +751 mb (Stone, IAEA, INDC(NDS)-0833, 2021).", "By Löwdin's projections in the DFT code, Ir's d orbitals hold 8.43 electrons, and dxy + dx²−y² − (dxz + dyz)/2 − dz² is +0.11, with z along the axis of Vzz. These counts move charge from anions to cations, so they compare only between sites with like neighbours, and to about 0.03 electron. A positive imbalance makes Vzz more positive, but uneven p orbitals, which aren't counted, often outweigh it.", "The isomer shift is against Ir metal, from the density at the nucleus by a straight line that is fitted to the measured shifts of 7 sites. So few sites make the known error itself unsure, and five of them are complex ions, which we calculated in salts of our own choice.", "The remaining notes are on the crystal's structure and ground state.", "Learned potentials relaxed some other structures of this formula and put them higher, and DFT didn't calculate them, so one may still be lower."]}, "run_times": {"this_property": ["r²SCAN single point with electric field gradients (6 atoms, 3,240 k-points): 27 s on 4 vCPUs (Intel Xeon).", "r²SCAN single point with electric field gradients on a coarser k-mesh as a check (6 atoms, 1,536 k-points): 18 s on 4 vCPUs (Intel Xeon).", "r²SCAN single point (6 atoms, 720 k-points): 15 s on 4 vCPUs (AMD EPYC).", "Together these used 4.0 vCPU-minutes."]}}